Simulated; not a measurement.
{"material": "amorphous Ge₄₈Se₃₂Te₂₀", "nominal_atomic_percent": {"Ge": 48.0, "Se": 32.0, "Te": 20.0}, "how_its_cells_were_made": "A learned potential (a NEP) cooled 6 melts of about 100 atoms (starting temperature 1200 K) at 0.7 to 2.1 K/ps, under 0.3 GPa, and another, PET-MAD, annealed them. VASP, in r²SCAN+rVV10 without spin, then relaxed each glass's atoms and volume at 0 K. The melts were cooled under a load, which was chosen to bring six trial glasses near their measured densities. So fast a quench leaves more disorder than a real glass has, and the composition may really crystallise or unmix.", "cell": "Number 3 of 6. One cell's values scatter about the glass's.", "atoms_in_the_cell": {"Ge": 48, "Se": 32, "Te": 20}, "structure": {"method": "A learned potential's quench, last relaxed in r²SCAN+rVV10 by our DFT code.", "cubic_cell_side_angstrom": 14.051, "positions_angstrom": {"Ge": [[9.04, 3.19, 9.24], [0.1, 4.73, 3.35], [3.05, 8.23, 7.42], [12.96, 13.51, 5.06], [5.93, 11.25, 6.56], [13.94, 1.96, 0.29], [6.31, 13.75, 6.58], [9.21, 4.19, 3.23], [1.34, 13.16, 11.4], [8.02, 10.09, 7.37], [0.58, 12.74, 13.81], [3.69, 13.28, 8.84], [7.74, 8.87, 9.64], [4.23, 8.26, 3.89], [5.19, 6.09, 5.05], [6.0, 11.14, 2.17], [11.6, 7.92, 13.45], [3.31, 1.82, 11.75], [7.66, 1.47, 5.43], [2.3, 10.76, 1.2], [13.28, 13.05, 8.65], [9.32, 12.23, 10.24], [14.04, 7.16, 8.74], [8.61, 12.54, 1.04], [0.06, 3.39, 12.29], [8.51, 6.39, 6.08], [1.47, 1.37, 3.54], [5.19, 5.93, 11.14], [13.36, 9.78, 2.58], [8.15, 6.36, 0.63], [5.59, 1.29, 0.49], [7.58, 2.3, 3.05], [2.04, 4.06, 5.97], [10.09, 1.78, 5.78], [6.1, 2.63, 9.47], [2.27, 7.75, 13.57], [4.09, 10.54, 4.92], [8.94, 6.72, 10.21], [10.75, 11.13, 0.34], [2.81, 5.04, 9.92], [11.22, 6.93, 11.23], [9.53, 9.03, 3.2], [12.06, 6.31, 1.16], [11.29, 0.63, 11.22], [12.36, 4.68, 11.01], [3.98, 2.55, 6.59], [5.77, 8.78, 13.22], [0.29, 10.11, 5.13]], "Se": [[5.97, 8.76, 2.21], [3.51, 9.97, 13.16], [2.51, 4.17, 3.57], [9.45, 8.71, 0.16], [5.61, 2.56, 12.35], [9.76, 5.5, 8.31], [4.17, 0.36, 5.67], [13.35, 2.37, 2.59], [6.46, 11.91, 0.01], [8.23, 10.46, 11.33], [9.11, 12.21, 7.87], [2.11, 4.55, 12.36], [2.19, 11.12, 6.23], [4.86, 11.01, 8.66], [5.66, 3.25, 2.16], [10.76, 0.07, 4.29], [3.64, 5.73, 7.0], [3.5, 2.48, 9.03], [7.52, 5.27, 11.46], [8.11, 6.32, 3.18], [10.78, 3.97, 5.0], [2.0, 0.81, 0.28], [0.18, 5.48, 0.94], [3.9, 11.99, 2.91], [6.41, 7.52, 6.69], [1.18, 11.76, 9.47], [5.49, 8.3, 10.46], [6.28, 0.17, 8.94], [3.77, 13.32, 11.41], [10.4, 3.34, 11.36], [11.17, 11.07, 2.75], [8.77, 0.1, 11.49]], "Te": [[0.17, 1.52, 6.05], [0.3, 1.44, 10.45], [12.07, 8.64, 9.46], [11.85, 7.46, 3.48], [0.36, 12.75, 3.06], [2.07, 8.22, 2.38], [13.5, 9.67, 13.55], [12.16, 0.06, 13.86], [11.87, 11.94, 10.75], [12.46, 11.34, 6.59], [10.27, 4.39, 0.78], [2.09, 7.99, 10.05], [7.91, 12.08, 3.61], [8.41, 1.16, 0.79], [4.74, 6.29, 13.8], [6.52, 3.53, 6.61], [9.91, 8.78, 6.05], [11.04, 1.64, 8.15], [0.56, 7.59, 6.22], [13.72, 4.55, 8.74]]}}, "density": {"method": "The volume that VASP's r²SCAN+rVV10 gave after the learned potential's quench.", "known_error": "It was about 4% under the measured density in 32 chalcogenide glasses and films.", "g_per_cm3": 5.13}, "thermal_conductivity": {"method": "Calculated by the harmonic theory of Allen and Feldman, in r²SCAN+rVV10 without spin, by our plane-wave PAW DFT code. That relaxed the cell's atoms again at its volume, to 0.003 eV/Å, and found its force constants by perturbation theory, at 300 eV and Γ. They were interpolated to 4×4×4 wavevectors, with the long-ranged forces of the Born charges. A mode's diffusivity sums its couplings to the others by the heat flux, and we gave that sum's delta function a Gaussian's standard deviation of 0.37 meV, which is four spacings of the lower half of the modes. The modes have Bose–Einstein statistics, and the structure is frozen at every temperature. Anharmonicity, the long free paths of sound waves, any electrons' heat and a film's interfaces are left out.", "known_error": "It usually reads low, and it failed its check on changes. For about 35 chalcogenide glasses and films at room temperature, it gave a median of about 0.75 of the measured value, and 0.6 to 1.15 for eight in ten. Most bulk selenides read about 0.7, as did Ge₂Sb₂Te₅, the best-measured film, while one laboratory's films and two Te-rich glasses mostly read high. It followed the changes among bulk Ge–Ga–Se glasses, but among like tellurides it did worse than assuming none. Other temperatures are unchecked, and many such glasses soften or crystallise below 600 K.", "at_300_k_w_per_m_k": 0.206, "along_x_y_and_z_at_300_k_w_per_m_k": [0.208, 0.219, 0.19], "by_temperature_w_per_m_k": {"100 K": 0.186, "150 K": 0.197, "200 K": 0.202, "250 K": 0.205, "300 K": 0.206, "400 K": 0.207, "500 K": 0.208, "600 K": 0.208}}, "dielectric_response": {"method": "Perturbation theory in r²SCAN+rVV10 by our DFT code, on one shifted k-point, with the ions' part from the harmonic modes at Γ. One soft mode can dominate that part in a cell.", "known_error": "These weren't checked against measurements, and defect levels in a quenched cell's gap can inflate them. In 99 chalcogenide cells the electronic constant was a median 6% above that of a method in VASP, and the static one 9%. In this cell, the program warned that the k-points may be too few for this response.", "electronic_dielectric_constant": 14.7, "static_dielectric_constant": 37.1, "mean_born_charges_e": {"Ge": 2.23, "Se": -2.21, "Te": -1.82}}, "notes_on_the_results": {"remarks": ["1 of the 6 melts showed Bragg peaks at first, and ended amorphous only when cooled again, faster."]}, "run_times": ["r²SCAN+rVV10 relaxation, perturbation theory with a field and Allen–Feldman sums in our DFT code (100 atoms): 907 s on 16 vCPUs (AMD EPYC)."]}